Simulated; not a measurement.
{"formula": "SrSiN2", "space_group": "C2/c", "property": "band gap", "method": {"name": "HSE06, without phonons or spin–orbit coupling, but for the values that name the coupling", "program": "dft", "known_error": "In our tests on 150 semiconductors to which it gave 1 to 4 eV, HSE06 missed the measured gap by 0.3 eV on average, and was up to about 1 eV too narrow in ionic ones."}, "values": {"band_gap_eV": 3.62, "gap_type": "direct", "valence_top_at": "Γ", "conduction_bottom_at": "Γ", "least_direct_gap_eV": 3.62, "band_gap_with_spin_orbit_eV": 3.62}, "measured": ["Measured on SrSiN2 (P21/c): band gap 4.2 eV (powder, diffuse reflectance).", "Measured on SrSiN2 (P21/c): optical gap 4.2 eV (roughly, at an unstated temperature)."], "structure": {"cell": {"a": 8.441, "b": 8.441, "c": 11.774, "beta": 100.26}, "sites": [["Sr", "8f", 0.0335, 0.188, 0.3856], ["Sr", "8f", 0.2144, 0.4386, 0.104], ["Si", "8f", 0.1015, 0.1886, 0.6626], ["Si", "8f", 0.1448, 0.4349, 0.837], ["N", "4e", 0, 0.449, 0.25], ["N", "4e", 0, 0.9272, 0.25], ["N", "8f", 0.043, 0.3116, 0.9253], ["N", "8f", 0.2081, 0.0621, 0.5824], ["N", "8f", 0.2391, 0.3116, 0.7502]], "relaxed_in": "r²SCAN", "starting_structure": "a calculated one from the Alexandria database"}, "ground_state": {"method": "r²SCAN", "program": "dft", "energy_above_hull_meV_per_atom": 41, "band_gap_eV": 2.83, "magnetic_order": "none"}, "notes_on_the_results": {"notes": ["Spin–orbit coupling doesn't change the gap in r²SCAN on this structure, and so is taken not to change HSE06's.", "The remaining notes are on the crystal's structure and ground state.", "The crystal lies 41 meV per atom above another structure of this formula, a measured one (COD 4343851) in space group P2_1/c."]}, "run_times": {"this_property": ["HSE06 single point with band energies (32 atoms, 30 k-points, bands at 4 k-points): 21 s on 16 vCPUs (AMD EPYC).", "r²SCAN+SOC single point with band energies (32 atoms, 24 k-points, with a search for the band edges over many further k-points): 15 s on 16 vCPUs (AMD EPYC).", "Together these used 9.6 vCPU-minutes.", "Of these, the runs added for a study of the band edges with spin–orbit coupling (methods run: r²SCAN+SOC) used 4.0 vCPU-minutes.", "A calculation may also rest on runs that weren't added for it."]}}